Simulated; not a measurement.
{"material": "amorphous Ti₈₂La₁₈ oxide", "nominal_atomic_percent": {"La": 6.19, "O": 65.64, "Ti": 28.18}, "how_its_cells_were_made": "The learned potential PET-MAD-S 1.6 cooled 6 melts of about 99 atoms (starting temperature 2700 to 3200 K) at 60 to 71 K/ps, with its pressure corrected to DFT's, to 45% of their starting temperature, and then to 300 K in a few ps. VASP, in r²SCAN+rVV10 without spin, then relaxed each glass's atoms and volume at 0 K. Springs kept the hot anions from pairing. So fast a quench leaves more disorder than a real glass has, and the composition may really crystallise or unmix.", "cells": 6, "density": {"method": "The volume that VASP's r²SCAN+rVV10 gave after the learned potential's quench.", "known_error": "It was 4% from the measured density (root mean square) in 45 oxide glasses and dense films.", "g_per_cm3": 4.54}, "thermal_conductivity": {"method": "Calculated by the harmonic theory of Allen and Feldman, in r²SCAN+rVV10 without spin, by our plane-wave PAW DFT code. That relaxed each cell's atoms again at its volume, to 0.003 eV/Å, and found its force constants by perturbation theory, at 500 eV and Γ. They were interpolated to 4×4×4 wavevectors, with the long-ranged forces of the Born charges. A mode's diffusivity sums its couplings to the others by the heat flux, and we gave that sum's delta function a Gaussian's standard deviation of 1.2 meV, which is four spacings of the lower half of the modes. The modes have Bose–Einstein statistics, and the structure is frozen at every temperature. Anharmonicity, the long free paths of sound waves, any electrons' heat and a film's interfaces are left out.", "known_error": "It usually reads low, and it failed its check on films. For about 55 bulk oxide glasses at room temperature, it gave a median 0.8 of the measured value, and 0.65 to 1.1 for eight in ten. About a quarter of those were measured as diffusivities, which we multiplied by our own heat capacities. For 19 oxide and nitride films the median was 0.8 too, but that range was 0.5 to 1.6, and it predicted the changes between one laboratory's films no better than assuming none. In–Zn and In–Ga–Zn oxides read 0.45 to 0.75, and no oxide of Hf or Zr could be checked. Other temperatures are nearly unchecked, and the cold values can be much lower still, as Si₃N₄'s was at 100 K.", "numerical_tests": "In tests on three to fourteen oxide cells each, other k-points, a higher cutoff or HSE06 moved the value at 300 K by under 2%. Twice the atoms moved Al₂O₃'s by 2%, and SiO₂'s by −1 ± 8%. VASP's force constants, with our own sum, agreed within 3% in two cells.", "cautions": ["Some of these results are doubtful; see the notes after them."], "at_300_k_w_per_m_k": 1.05, "its_standard_error_over_the_cells": 0.02, "by_cell_at_300_k_w_per_m_k": {"1": 1.01, "2": 1.0, "3": 1.0, "4": 1.11, "5": 1.14, "6": 1.05}, "thermal_diffusivity_at_300_k_mm2_per_s": 0.406, "by_temperature_w_per_m_k": {"100 K": 0.477, "150 K": 0.695, "200 K": 0.856, "250 K": 0.971, "300 K": 1.05, "400 K": 1.16, "500 K": 1.21, "600 K": 1.25}, "notes_on_the_results": {"cautions": ["In cell 5, some interpolated modes away from Γ are imaginary, and are left out.", "In cells 4 and 5, halving or doubling the Gaussian changes the value at 100 K by 16 to 21%."]}}, "minimum_thermal_conductivity": {"method": "Cahill and Pohl's formula, for comparison, with the speeds of sound from Voigt's averages of VASP's r²SCAN+rVV10 elastic constants. For those a learned potential proposed how the ions follow a strain.", "known_error": "For about 75 oxides and nitrides, the value at 300 K was a median 1.0 times the measured one, and 0.7 to 1.6 for eight in ten. Such cells' Young's moduli average about a fifth under the measured ones, so the speeds are probably a tenth low.", "longitudinal_and_transverse_speeds_km_per_s": [6.19, 3.18], "at_300_k_w_per_m_k": 1.1, "at_high_temperature_w_per_m_k": 1.3}, "thermodynamics": {"method": "Our harmonic sums over the same r²SCAN+rVV10 modes of our DFT code, at constant volume.", "known_error": "They weren't checked against measurements. They leave out anharmonicity, expansion, the glass transition and the configurational entropy.", "heat_capacity_j_per_g_k": {"100 K": 0.217, "150 K": 0.343, "200 K": 0.442, "250 K": 0.516, "300 K": 0.57, "400 K": 0.64, "500 K": 0.68, "600 K": 0.704}, "vibrational_entropy_at_300_k_j_per_k_and_mole_of_atoms": 18.4, "zero_point_energy_mev_per_atom": 71.4}, "vibrations": {"method": "Our sums over the same harmonic r²SCAN+rVV10 modes and Allen–Feldman diffusivities of our DFT code, with the cells pooled. A participation ratio is 1 where all atoms share a mode's energy equally.", "known_error": "They weren't checked against measurements. In four cells of various glasses, VASP's wavenumbers agreed within about 5 cm⁻¹ (root mean square). So small a cell describes the lowest band poorly, and overstates a localised mode's participation ratio.", "columns": ["per cent of the modes", "their mean diffusivity in mm²/s", "per cent of the conductivity at 300 K", "their mean participation ratio at Γ", "per cent of the infrared intensity at Γ, by the Born charges of every cell"], "by_wavenumber_per_cm": {"0 to 50": [1.2, 1.247, 4.8, 0.16, 0.2], "50 to 100": [5.6, 0.548, 10.1, 0.18, 1.2], "100 to 150": [7.9, 0.471, 12.0, 0.33, 2.3], "150 to 200": [8.5, 0.456, 12.1, 0.45, 4.0], "200 to 250": [8.8, 0.423, 11.2, 0.46, 5.8], "250 to 300": [9.0, 0.396, 10.3, 0.46, 9.6], "300 to 350": [8.4, 0.383, 8.7, 0.46, 11.4], "350 to 400": [7.7, 0.361, 7.1, 0.45, 9.8], "400 to 450": [7.3, 0.344, 6.0, 0.43, 10.3], "450 to 500": [6.9, 0.316, 4.8, 0.39, 10.0], "500 to 550": [6.0, 0.306, 3.7, 0.37, 9.5], "550 to 600": [5.3, 0.291, 2.8, 0.35, 7.3], "600 to 650": [4.6, 0.275, 2.1, 0.33, 7.1], "650 to 700": [2.9, 0.28, 1.2, 0.3, 3.8], "700 to 750": [2.6, 0.309, 1.1, 0.3, 2.3], "750 to 800": [3.0, 0.302, 1.0, 0.26, 2.0], "800 to 850": [2.3, 0.291, 0.7, 0.19, 2.1], "850 to 900": [1.7, 0.212, 0.3, 0.12, 0.8], "900 to 950": [0.4, 0.243, 0.1, 0.06, 0.6]}}, "dielectric_response": {"method": "Perturbation theory in r²SCAN+rVV10 by our DFT code, on a shifted 2×2×2 mesh, with the ions' part from the harmonic modes at Γ. One soft mode can dominate that part in a cell, so these are medians over every cell.", "known_error": "These weren't themselves checked against measurements. In 356 oxide cells both constants were a median 2% above those of a method in VASP, whose static constant erred by about 25% against measured oxides. That one was 1.6 to 1.8 times too high for five of nine films with much La or Zr, and only 0.4 to 0.6 of the four highest measured constants, those of Nb₂O₅, SrTa₂O₆, LaLuO₃ and a bismuth borate.", "electronic_dielectric_constant": 5.31, "static_dielectric_constant": 32.1, "mean_born_charges_e": {"La": 4.56, "O": -2.63, "Ti": 5.13}}, "run_times": ["r²SCAN+rVV10 relaxation, perturbation theory with a field and Allen–Feldman sums in our DFT code, 6 runs (99 atoms): 495 to 595 s each on 16 vCPUs (AMD EPYC)."]}